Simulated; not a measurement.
{"formula": "Y2PtS", "space_group": "Cmcm", "property": "surface energy and work function", "of": {"face": "(0 2 1)", "termination": "Y, with Pt at 0.14 Å beneath it as cut"}, "method": {"name": "r²SCAN on a slab", "program": "dft", "known_error": "In our r²SCAN tests, work functions were 0.2 eV too low on average and up to 0.7 (37 faces of 16 crystals), and five elements' mean surface energies within 21% of measurement; compounds' are untested."}, "notes": ["The surface stress is rough: in our test on one face of a metal, it went from 0.8 to 1.9 N/m with the mesh and the thickness.", "The cut breaks 13.1 Y–Pt (2.83 to 3.01 Å), 8.7 Y–S (2.81 Å), 2.2 Pt–Pt (3.00 Å) and 2.2 Y–Y (3.63 Å) bonds per nm², for the two new faces together.", "The slab is bare and stoichiometric. A learned potential (PET-OMat) chose its cut and starting positions, from which r²SCAN relaxed it. A reconstruction may have been missed, and no other thickness was tried.", "The values leave out spin–orbit coupling."], "values": {"surface_energy_J_per_m2": 1.48, "work_function_eV": 3.69, "tensile_surface_stress_averaged_over_directions_N_per_m": 1.2, "outer_atoms_move_out_from_slab_middle_A": {"Y": -0.33}}, "structure": {"cell": {"a": 3.834, "b": 22.429, "c": 4.091}, "sites": [["Y", "4c", 0, 0.0669, 0.25], ["Y", "4c", 0, 0.317, 0.25], ["Pt", "4c", 0, 0.4511, 0.25], ["S", "4c", 0, 0.1929, 0.25]], "relaxed_in": "r²SCAN", "starting_structure": "a calculated one from the Alexandria database", "slab": {"atoms": 24, "thickness_A": 11.5, "surface_cell": {"a": 3.83, "b": 12.09, "gamma": 99.1}}}, "ground_state": {"method": "r²SCAN", "program": "dft", "energy_above_hull_meV_per_atom": 4, "magnetic_order": "none"}, "notes_on_the_results": {"notes": ["Another cut of this face gives 1.37 J/m²."]}, "run_times": {"this_property": ["The learned potential PET-OMat, first guess at the structure, which DFT may not use (8 atoms): 6 s on 4 vCPUs (AMD EPYC).", "The learned potential PET-OMat, screening and relaxations of candidate slabs, 3 runs (at most 112 atoms): from 19 s (1 face) to 2.0 min (14 faces) on 16 vCPUs, summing to 2.9 min.", "r²SCAN relaxation in a fixed cell, 4 runs (cell with vacuum): from 8 s (8 atoms, 90 k-points, 5 steps) to 59 s (24 atoms, 30 k-points, 6 steps) on 16 vCPUs, summing to 2.5 min.", "r²SCAN single point (8 atoms, 210 k-points, cell with vacuum): 33 s on 4 vCPUs (Intel Xeon).", "r²SCAN single point, 6 runs: from 16 s (8 atoms, 1,200 k-points) to 45 s (24 atoms, 75 k-points, cell with vacuum) on 16 vCPUs (AMD EPYC), summing to 2.8 min.", "Together these used 2.2 vCPU-hours.", "These runs were for 4 cuts of its faces together."]}}